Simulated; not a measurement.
{"series": "Interstitial Zn at the dislocations of BAs", "what_changes": "the dislocation", "about": "These values are gathered from the members' own records, and the series may have further members that aren't given here. A pair of members is compared in the methods that have both. The methods disagree on it if two put it in opposite orders, each by more than any stated margin, and it's otherwise too close to tell if one is within that margin. Signs are counted likewise. A percentage is null where the mean size is within the margin. Agreement between methods doesn't show that they're right.", "quantities": [{"quantity": "the binding energy at the best place found, with the Fermi level at mid-gap unless a note says otherwise, in eV (positive for attraction)", "methods_and_checks": ["Plane-wave PAW DFT, on periodic arrays of dislocations 1 to 4 nm apart. r²SCAN relaxed the structures, and the other methods are single points. This kind of calculation missed its small check against measurements. In Si, r²SCAN binds neutral O 44% and neutral B 90% more strongly than measured, and neutral Au 53% more weakly, though measurements average over sites. A weaker check of sites, mostly against images of nitride alloys, passed with 9 of 10: in eight cases in GaN, AlN and diamond (four from one experiment) r²SCAN puts the solute on the observed side of the core, as its size alone would, and in GaN it picks the dislocation that gathers more Al, but not the one that gathers more Mg. Binding energies in other hosts, and the charge levels, are unchecked."], "members": [{"member": "90° Shockley partial (As core; double period)", "note": "Its charge is −2 at the core and +2 in the perfect crystal. Its Fermi level is 15% of the way up the gap. Its record lists doubts."}, {"member": "90° Shockley partial (B core; double period)", "note": "Its charge is 0 at the core and +2 in the perfect crystal. In r²SCAN the clean cell would itself take up charge at that Fermi level, so the neutral line isn't the true reference there.", "r²SCAN": 4.32, "HSE06": 4.1, "dielectric-dependent r²SCAN hybrid": 4.38}, {"member": "30° Shockley partial (As core)", "note": "Its charge is −2 at the core and +2 in the perfect crystal. In r²SCAN the clean cell would itself take up charge at that Fermi level, so the neutral line isn't the true reference there. Its record lists other doubts.", "r²SCAN": 3.53, "dielectric-dependent r²SCAN hybrid": 3.52}, {"member": "30° Shockley partial (B core)", "note": "Its charge is 0 at the core and +2 in the perfect crystal. In r²SCAN the clean cell would itself take up charge at that Fermi level, so the neutral line isn't the true reference there. Its record lists other doubts.", "r²SCAN": 3.44, "HSE06": 3.22, "dielectric-dependent r²SCAN hybrid": 3.47}]}]}